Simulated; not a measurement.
{"formula": "PdSn3", "space_group": "Cmce", "property": "surface energy and work function", "of": {"face": "(0 0 1)", "termination": "half a plane of Pd, with 3 Sn at 1.10 Å beneath it as cut"}, "method": {"name": "r²SCAN on a slab", "program": "dft", "known_error": "In our r²SCAN tests, work functions were 0.2 eV too low on average and up to 0.7 (37 faces of 16 crystals), and five elements' mean surface energies within 21% of measurement; compounds' are untested."}, "notes": ["The surface stress is rough: in our test on one face of a metal, it went from 0.8 to 1.9 N/m with the mesh and the thickness.", "The cut leaves half of one plane on each side, and a face that ends in a whole plane can have very different values.", "The cut breaks 19.5 Sn–Sn (2.97 to 3.64 Å) and 14.2 Pd–Sn (2.80 to 2.86 Å) bonds per nm², for the two new faces together.", "The slab is bare and stoichiometric. A learned potential (PET-OMat) chose its cut and starting positions, from which r²SCAN relaxed it. A reconstruction may have been missed, and no other thickness was tried.", "The values leave out spin–orbit coupling.", "The remaining notes are on the crystal's structure and ground state.", "r²SCAN puts grey tin, the reference for Sn, about 0.1 eV per atom too far below white tin, the metal (against the real difference in Mehl et al., arXiv:2010.07168). So a metal's formation energy can be about 0.1 eV too high for each Sn atom, as our fit to measured intermetallics also finds, with a wide scatter. That changes its energy above the hull only where elemental Sn is a competing phase."], "values": {"surface_energy_J_per_m2": 0.73, "work_function_eV": 4.33, "tensile_surface_stress_averaged_over_directions_N_per_m": 0.5, "outer_atoms_move_out_from_slab_middle_A": {"Pd": -0.49}}, "structure": {"cell": {"a": 17.357, "b": 6.486, "c": 6.527}, "sites": [["Pd", "8d", 0.0854, 0, 0], ["Sn", "8f", 0, 0.161, 0.3385], ["Sn", "16g", 0.1681, 0.1694, 0.6719]], "relaxed_in": "r²SCAN", "starting_structure": "a measured one from the Crystallography Open Database", "slab": {"atoms": 64, "thickness_A": 13.1, "surface_cell": {"a": 9.26, "b": 12.97, "gamma": 69.5}}}, "ground_state": {"method": "r²SCAN", "program": "dft", "energy_above_hull_meV_per_atom": 50, "magnetic_order": "none"}, "notes_on_the_results": {"notes": ["Another cut of this face gives 0.73 J/m², as the mean of its two sides.", "Another cut of this face gives 0.67 J/m², as the mean of its two sides."]}, "run_times": {"this_property": ["The learned potential PET-OMat, first guess at the structure, which DFT may not use (16 atoms): 9 s on 4 vCPUs (Intel Xeon).", "The learned potential PET-OMat, screening and relaxations of candidate slabs, 3 runs (at most 112 atoms): from 81 s (1 face) to 4.9 min (14 faces) on 16 vCPUs (AMD EPYC), summing to 7.7 min.", "r²SCAN relaxation in a fixed cell, 6 runs (cell with vacuum): from 58 s (32 atoms, 36 k-points, 5 steps) to 2.4 min (64 atoms, 12 k-points, 7 steps) on 16 vCPUs (AMD EPYC), summing to 8.7 min.", "r²SCAN single point, 10 runs: from 26 s (16 atoms, 810 k-points) to 3.1 min (64 atoms, 30 k-points, cell with vacuum) on 16 vCPUs (AMD EPYC), summing to 12 min.", "Together these used 7.5 vCPU-hours.", "These runs were for 6 cuts of its faces together."]}}